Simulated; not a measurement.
{"formula": "MgAuZn2", "space_group": "I-4m2", "property": "orbital make-up of the electronic states", "method": {"name": "r²SCAN, with Löwdin's projections of the states", "program": "our DFT code", "known_error": "In our tests on 61 crystals, our DFT code and VASP agreed within 0.05 eV on a centre and 1 point on a share nine times in ten, but another choice of orbitals often changes a share by 10 to 60% of itself, and typically moves a centre by 0.1 eV, or by 0.3 for an early metal's d and 0.7 for a metal's p."}, "notes": ["Our DFT code projects the states on free atoms' orbitals, made orthogonal by Löwdin's method, and our own script averages over energy, so counts and shares are approximate.", "A shell's centre is the mean energy of the middle 80% of its filled states, over all its element's atoms, and its marks are the means around their 10% and 90% points. Its count includes its share of the bonds, so a formally empty shell has one too.", "In our tests against measurement (in arXiv:1505.05245 and arXiv:2007.11150), r²SCAN put the d states of Zn and Cd 1.6 to 3.2 eV too high.", "Energies are from the Fermi level, and states are counted down to −12 eV, or −17 for Zn 3d. A shell may have gaps between its marks, so its centre is a mean and needn't be a level. Weight in a distant band can pull a mark far out, and the centre too.", "Densities of states are of both spins, and are converged to about 5%, except beside narrow peaks and in dips. Those at the Fermi level are averaged over about 0.1 eV, so beside a steep edge they take in its tail.", "These states are calculated without spin–orbit coupling, which would split Au 5d."], "caution": "Some of these results are doubtful; see the notes after them.", "values": {"filled_shells": {"Au 5d": {"electrons_per_atom": 9.8, "centre_eV": -5.41, "lower_mark_eV": -6.8, "upper_mark_eV": -4.4}, "Zn 3d": {"electrons_per_atom": 10.0, "centre_eV": -7.93, "lower_mark_eV": -8.3, "upper_mark_eV": -7.4}}, "states_at_the_fermi_level_per_eV_per_atom": 0.22, "mean_states_per_eV_per_atom_in_ranges_from_the_fermi_level": {"−1.5 to 0 eV": 0.26, "−0.3 to 0 eV": 0.23, "0 to 0.3 eV": 0.23, "0 to 1.5 eV": 0.27}, "shares_at_the_fermi_level_percent": {"Au 5d": 5, "Zn 3d": 1, "the rest": 94}, "states_at_the_fermi_level_per_eV_per_atom_of_its_element": {"Au 5d": 0.047, "Zn 3d": 0.005}}, "structure": {"cell": {"a": 4.091, "c": 7.595}, "sites": [["Mg", "2a", 0, 0, 0], ["Au", "2c", 0, 0.5, 0.25], ["Zn", "2b", 0, 0, 0.5], ["Zn", "2d", 0, 0.5, 0.75]], "relaxed_in": "r²SCAN", "starting_structure": "a calculated one from the Alexandria database"}, "ground_state": {"method": "r²SCAN", "program": "our DFT code", "energy_above_hull_meV_per_atom": 60, "magnetic_order": "none"}, "notes_on_the_results": {"notes": ["Within 1.5 eV of the Fermi level the density of states, per eV and atom and averaged over about 0.1 eV, is highest (0.33) at +0.65 eV. Within 1.5 eV of the Fermi level it is lowest (0.22) at the Fermi level.", "The rest of the states lies in shells that aren't named, such as most elements' outer s, or in no orbital, as between the atoms. At the Fermi level it is so large that the named shells are a poor description. Most metals' empty p shells aren't projected on, so their neighbours' counts and shares take in part of that weight."]}, "run_times": {"this_property": ["Our DFT code, r²SCAN single point with density of states (4 atoms, 10×10×10 k-mesh, 18×18×18 k-mesh for the density of states): 51 s on 4 vCPUs (Intel Xeon)."]}}